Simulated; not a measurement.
{"material": "amorphous SiO₂/largely crystalline HfO₂ with an oxide layer of 75% P and 25% Ba", "family": "dipole layers between amorphous silica and largely crystalline hafnia", "design": {"dopant": "P", "codopant": "Ba", "share": 25}, "added_cations_1e14_per_cm2": {"Ba": 1.81, "P": 5.44}, "method": "Learned potentials made this structure. NEP89 quenched the two films, and PET-MAD relaxed them, and then, with every mass set to 25 u, melted the middle of the stack at 5000 K, held it at 3200 K for 4.5 ps, cooled it to 1400 K in 9 ps and then to 100 K, and relaxed it. r²SCAN at 500 eV (PAW, Γ point, dipole correction) then relaxed it for up to 12 steps, towards 0.12 eV/Å. Atoms tagged 0 stayed where the potentials put them, and those tagged 2 moved as one body. The undoped stacks' and crystalline oxides' values were calculated beforehand in the DFT code, with the same PAW files. A threshold shift is the vacuum step of a blank, which is the same stack with a layer of HfO₂, less this stack's. In trials with P alone, no chain of bonds joined the silica to the hafnia in 3 of 16 cells. The shift of such a cell is that of two separate faces with the oxide between them, and not of a bonded gate stack.", "check_against_measurements": "This method missed its check: for six elements, differences between mean shifts were 0.32 V off, where 0.25 was allowed and predicting no change gives 0.44. That supports a large change's direction, and not its size. The other quantities are unchecked. No measured shift was compared for Ba. No measured shift was compared for P.", "limits": "There is no silicon channel, gate metal or fixed charge, and the layer was put at the interface by hand. The potentials have no explicit long-range electrostatics. PET-MAD's energies favour large dipoles more than r²SCAN's do, so it probably exaggerates differences between layers. The slab's free faces can set its gap. The melt's height is fixed by an assumed volume for each oxide, which the added thickness mostly repeats.", "note": "This is one small glass. Its step scatters from glass to glass by 0.6 to 1.2 V, depending on the layer, so only the mean of many is a prediction. A state's shares are as the DFT code divides it among the atoms, and another division would give other shares.", "zero_of_the_shifts": "The blank only adds HfO₂ to HfO₂, which should shift nothing, yet its vacuum step lies 0.26 ± 0.05 V from that of the stack with no layer, for an unknown cause. So the zero of these shifts is unsure by about that much, and those from the blank were mostly more negative than the measured ones.", "threshold_shift_of_all_cells_V": {"mean": -0.817, "standard_error": 0.097, "cells": 127, "mean_from_the_stack_with_no_layer": -0.553}, "r2SCAN": {"vacuum_step_hafnia_less_silica_eV": -0.362, "slab_gap_eV": 4.331, "highest_filled_state_shares": {"Si": 0.0, "O": 0.96, "Hf": 0.01, "Ba": 0.0, "P": 0.03}, "lowest_empty_state_shares": {"Si": 0.0, "O": 0.39, "Hf": 0.61, "Ba": 0.0, "P": 0.0}, "threshold_shift_V": -0.886, "largest_force_left_eV_per_angstrom": 0.348, "dopants": {"Ba": {"effective_coordination_number": 4.16, "oxygen_bond_angstrom": 2.61, "share_of_its_oxygens_on_Si": 0.3, "share_of_its_oxygens_on_Hf": 0.3}, "P": {"effective_coordination_number": 3.88, "oxygen_bond_angstrom": 1.536, "share_of_its_oxygens_on_Si": 0.14, "share_of_its_oxygens_on_Hf": 0.59}}, "Si_O_Si_bridges": 46, "oxygens_on_one_Si": 4, "O_O_bonds": 0}, "structure_from_the_learned_potentials": {"cell_angstrom": [10.5, 10.5, 30.0], "elements": "Si O O O O O O Si O Si O O Si O Si Si O O O O O O O Si O Si Si Si O Si O O Si O Si O O O Si Si O O O O O O Si Si O O O O O O Si Si O O O O O Si Si O O O O Si O Si O Si Hf O O Hf O O Hf Hf Hf O O Hf O O Hf O O O O O O Hf Hf O O Hf O O O O O O O O Hf O O Hf O O Hf Hf O O Hf O O O O O O Hf O Hf O O O Hf O O O Hf Hf Hf Hf O O O O O Hf Hf O O Ba O O O O P P O O P O O O O P O O Ba O P O O P", "tags": "1110101010101110100110010101011000111110100101100001110011010011010000012111122211122211212122121112111211122212212212112221211112122121212122221111111111111111111111111", "positions_angstrom": [[7.11, 3.457, 13.381], [2.398, 10.148, 11.376], [1.403, 2.083, 15.538], [4.388, 4.452, 6.096], [2.553, 7.441, 11.758], [7.135, 4.186, 6.029], [2.067, 2.319, 11.798], [8.097, 5.47, 6.405], [8.683, 2.724, 16.913], [2.338, 1.19, 5.84], [6.31, 1.414, 9.826], [5.652, 2.505, 7.474], [5.515, 7.275, 9.659], [6.951, 6.533, 9.893], [9.018, 4.714, 11.504], [0.326, 8.301, 8.466], [8.113, 8.344, 11.802], [5.387, 7.601, 8.074], [7.51, 8.94, 7.007], [6.8, 10.487, 11.987], [3.873, 5.259, 12.649], [2.685, 3.723, 7.808], [7.8, 0.941, 7.598], [1.254, 3.481, 10.969], [9.202, 10.196, 5.452], [6.049, 1.27, 11.414], [0.176, 9.542, 5.783], [3.207, 5.968, 11.347], [9.549, 5.746, 5.704], [3.017, 1.154, 11.154], [9.551, 6.226, 11.302], [5.148, 8.707, 5.812], [6.307, 1.23, 8.245], [0.181, 9.492, 7.397], [1.732, 8.697, 11.063], [5.823, 4.121, 14.065], [9.534, 8.18, 9.462], [4.288, 6.332, 10.193], [7.365, 5.172, 9.127], [5.132, 10.328, 6.068], [8.165, 4.573, 12.89], [1.743, 5.409, 5.868], [5.978, 4.854, 8.31], [2.09, 4.889, 10.853], [0.517, 6.892, 7.675], [3.269, 1.588, 9.596], [4.3, 4.674, 14.102], [0.481, 6.482, 6.101], [0.49, 7.967, 5.316], [2.345, 2.781, 5.383], [3.814, 0.568, 5.523], [5.653, 8.586, 10.601], [1.614, 8.52, 9.453], [10.303, 3.747, 11.605], [2.765, 4.144, 6.238], [6.256, 7.944, 6.743], [8.037, 4.251, 10.279], [5.948, 8.33, 13.305], [8.501, 5.274, 7.98], [6.68, 2.558, 12.142], [6.557, 0.323, 5.405], [7.849, 10.387, 6.336], [6.548, 8.873, 11.959], [0.244, 8.566, 11.729], [1.267, 0.123, 5.211], [1.027, 2.833, 9.488], [5.297, 0.058, 7.694], [2.272, 2.344, 8.554], [1.971, 1.234, 7.424], [5.749, 4.013, 6.92], [7.004, 6.656, 6.125], [9.429, 7.827, 11.053], [10.084, 2.316, 24.354], [7.213, 0.594, 21.187], [7.246, 4.003, 21.118], [0.906, 5.88, 20.6], [10.088, 7.516, 21.025], [3.686, 4.065, 24.78], [2.244, 7.564, 23.259], [4.835, 5.813, 24.347], [3.561, 4.202, 18.735], [9.872, 9.654, 19.495], [4.878, 5.905, 19.166], [10.082, 5.815, 24.362], [6.084, 5.814, 22.762], [6.126, 0.563, 24.728], [0.803, 2.539, 20.555], [2.277, 2.425, 19.263], [8.935, 7.566, 24.789], [4.666, 0.756, 20.605], [8.938, 0.572, 24.789], [1.694, 0.57, 20.956], [8.936, 4.064, 24.784], [4.833, 9.311, 24.352], [0.875, 9.138, 20.689], [0.834, 9.309, 22.777], [6.646, 3.562, 18.456], [8.711, 4.088, 18.702], [7.329, 7.609, 21.092], [0.877, 4.067, 24.727], [4.908, 7.714, 20.833], [4.664, 4.738, 17.02], [4.561, 2.182, 18.084], [3.362, 9.312, 22.965], [9.435, 2.066, 19.447], [4.62, 9.406, 18.928], [3.619, 7.578, 19.32], [8.614, 2.316, 22.965], [0.878, 0.565, 24.727], [7.5, 7.566, 23.255], [6.318, 2.213, 16.284], [3.686, 7.563, 24.779], [10.085, 9.315, 24.364], [6.193, 5.829, 20.61], [8.613, 9.318, 22.978], [3.358, 5.814, 22.963], [8.883, 0.465, 18.386], [0.841, 2.314, 22.771], [10.182, 4.333, 20.041], [7.474, 9.329, 19.055], [0.832, 5.818, 22.775], [3.365, 2.312, 22.97], [6.127, 4.07, 24.727], [6.038, 2.31, 20.759], [3.687, 0.562, 24.783], [5.983, 9.489, 20.497], [2.631, 0.533, 17.141], [4.66, 3.705, 20.409], [1.874, 4.108, 21.222], [7.5, 0.566, 23.26], [2.162, 9.189, 19.156], [8.612, 5.817, 22.974], [6.126, 7.56, 24.723], [8.688, 7.774, 19.544], [7.497, 4.067, 23.255], [3.196, 0.466, 19.155], [4.833, 2.314, 24.359], [2.179, 7.543, 21.094], [6.087, 2.32, 22.777], [7.858, 5.846, 19.327], [0.876, 7.566, 24.737], [6.087, 9.31, 22.77], [2.248, 4.063, 23.254], [2.25, 0.562, 23.256], [1.074, 4.475, 14.776], [6.802, 1.187, 18.564], [2.361, 7.989, 14.865], [3.828, 7.2, 17.127], [2.39, 5.764, 19.22], [3.37, 3.502, 14.751], [0.473, 7.033, 16.172], [4.826, 6.177, 16.529], [1.954, 3.6, 15.567], [4.482, 1.187, 11.815], [4.252, 6.042, 15.005], [10.081, 6.66, 17.303], [0.13, 0.712, 17.303], [9.577, 5.19, 17.253], [8.865, 7.634, 17.375], [2.235, 3.911, 17.017], [6.042, 2.297, 17.837], [7.912, 2.453, 14.461], [0.11, 6.857, 18.761], [7.706, 8.198, 15.073], [6.231, 6.676, 16.431], [1.336, 0.689, 16.341], [8.131, 0.463, 16.119], [1.185, 10.147, 15.271], [7.871, 1.941, 15.911]]}, "structure_after_r2SCAN": {"cell_angstrom": [10.5, 10.5, 30.0], "elements": "Si O O O O O O Si O Si O O Si O Si Si O O O O O O O Si O Si Si Si O Si O O Si O Si O O O Si Si O O O O O O Si Si O O O O O O Si Si O O O O O Si Si O O O O Si O Si O Si Hf O O Hf O O Hf Hf Hf O O Hf O O Hf O O O O O O Hf Hf O O Hf O O O O O O O O Hf O O Hf O O Hf Hf O O Hf O O O O O O Hf O Hf O O O Hf O O O Hf Hf Hf Hf O O O O O Hf Hf O O Ba O O O O P P O O P O O O O P O O Ba O P O O P", "tags": "1110101010101110100110010101011000111110100101100001110011010011010000012111122211122211212122121112111211122212212212112221211112122121212122221111111111111111111111111", "positions_angstrom": [[7.081, 3.663, 13.323], [2.359, 10.226, 11.35], [1.34, 2.661, 15.421], [4.388, 4.452, 6.096], [2.553, 7.514, 11.713], [7.135, 4.186, 6.029], [2.128, 2.413, 11.78], [8.097, 5.47, 6.405], [8.764, 3.066, 16.834], [2.338, 1.19, 5.84], [6.314, 1.463, 9.819], [5.652, 2.505, 7.474], [5.538, 7.328, 9.663], [6.95, 6.539, 9.896], [9.055, 4.78, 11.454], [0.326, 8.301, 8.466], [8.138, 8.433, 11.753], [5.387, 7.601, 8.074], [7.51, 8.94, 7.007], [6.868, 10.599, 11.978], [3.906, 5.363, 12.565], [2.685, 3.723, 7.808], [7.8, 0.941, 7.598], [1.284, 3.545, 10.944], [9.202, 10.196, 5.452], [6.066, 1.36, 11.419], [0.176, 9.542, 5.783], [3.201, 6.048, 11.297], [9.549, 5.746, 5.704], [3.036, 1.21, 11.152], [9.578, 6.287, 11.212], [5.148, 8.707, 5.812], [6.307, 1.23, 8.245], [0.181, 9.492, 7.397], [1.734, 8.763, 11.029], [5.865, 4.424, 14.022], [9.525, 8.231, 9.431], [4.282, 6.419, 10.151], [7.364, 5.18, 9.129], [5.132, 10.328, 6.068], [8.169, 4.724, 12.804], [1.743, 5.409, 5.868], [5.978, 4.854, 8.31], [2.103, 4.959, 10.781], [0.517, 6.892, 7.675], [3.289, 1.614, 9.584], [4.353, 5.014, 14.073], [0.481, 6.482, 6.101], [0.49, 7.967, 5.316], [2.345, 2.781, 5.383], [3.814, 0.568, 5.523], [5.718, 8.675, 10.541], [1.619, 8.553, 9.426], [10.338, 3.817, 11.59], [2.765, 4.144, 6.238], [6.256, 7.944, 6.743], [8.073, 4.259, 10.251], [5.971, 8.448, 13.247], [8.501, 5.274, 7.98], [6.592, 2.703, 12.138], [6.557, 0.323, 5.405], [7.849, 10.387, 6.336], [6.584, 8.977, 11.917], [0.249, 8.622, 11.695], [1.267, 0.123, 5.211], [1.033, 2.843, 9.487], [5.297, 0.058, 7.694], [2.272, 2.344, 8.554], [1.971, 1.234, 7.424], [5.749, 4.013, 6.92], [7.004, 6.656, 6.125], [9.436, 7.887, 11.021], [10.244, 3.051, 24.21], [7.322, 1.313, 21.059], [7.472, 4.566, 20.842], [1.01, 6.602, 20.449], [10.226, 8.22, 20.882], [3.846, 4.799, 24.637], [2.404, 8.298, 23.115], [4.995, 6.548, 24.203], [3.586, 4.91, 18.654], [9.972, 10.324, 19.386], [4.946, 6.657, 18.921], [10.242, 6.55, 24.219], [6.244, 6.549, 22.618], [6.286, 1.298, 24.584], [0.944, 3.258, 20.476], [2.442, 3.13, 19.213], [9.095, 8.301, 24.645], [4.736, 1.428, 20.523], [9.098, 1.307, 24.645], [1.827, 1.273, 20.827], [9.096, 4.798, 24.64], [4.993, 10.045, 24.209], [0.995, 9.85, 20.552], [0.994, 10.043, 22.633], [6.731, 4.46, 18.037], [8.663, 4.689, 18.945], [7.431, 8.432, 20.983], [1.037, 4.801, 24.583], [5.014, 8.37, 20.664], [4.568, 5.354, 16.888], [4.703, 2.934, 18.102], [3.522, 10.047, 22.821], [9.646, 2.719, 19.408], [4.731, 10.113, 18.796], [3.717, 8.301, 19.135], [8.773, 3.051, 22.821], [1.038, 1.3, 24.583], [7.659, 8.3, 23.112], [6.353, 2.672, 16.244], [3.846, 8.298, 24.636], [10.245, 10.049, 24.22], [6.171, 6.494, 20.442], [8.772, 10.052, 22.834], [3.518, 6.548, 22.82], [8.993, 1.162, 18.304], [1.001, 3.049, 22.628], [10.277, 5.032, 20.083], [7.563, 10.098, 18.919], [0.992, 6.553, 22.632], [3.525, 3.047, 22.827], [6.287, 4.805, 24.584], [6.074, 2.952, 20.645], [3.847, 1.296, 24.64], [6.109, 10.171, 20.383], [2.723, 1.324, 17.054], [4.894, 4.6, 20.328], [2.07, 4.862, 21.062], [7.66, 1.301, 23.117], [2.245, 9.901, 18.986], [8.771, 6.551, 22.83], [6.286, 8.295, 24.579], [8.764, 8.494, 19.456], [7.657, 4.801, 23.112], [3.281, 1.161, 19.038], [4.993, 3.048, 24.216], [2.317, 8.266, 20.932], [6.247, 3.055, 22.633], [7.897, 6.557, 19.37], [1.036, 8.3, 24.593], [6.247, 10.044, 22.626], [2.408, 4.798, 23.111], [2.41, 1.297, 23.112], [1.305, 5.102, 14.666], [6.964, 2.157, 18.667], [2.102, 8.164, 14.714], [3.798, 7.827, 16.847], [2.45, 6.51, 19.022], [3.456, 3.872, 14.809], [0.09, 7.475, 15.949], [4.797, 6.76, 16.332], [2.016, 4.12, 15.518], [4.502, 1.182, 11.802], [4.278, 6.482, 14.804], [9.891, 7.14, 17.226], [0.204, 1.178, 17.146], [9.46, 5.665, 17.336], [8.695, 8.128, 17.358], [2.21, 4.435, 16.979], [6.154, 3.106, 17.741], [7.913, 2.692, 14.391], [0.106, 7.468, 18.577], [7.691, 8.764, 15.059], [6.207, 7.213, 16.265], [1.436, 1.256, 16.225], [8.065, 0.833, 16.146], [1.457, 10.649, 15.214], [7.886, 2.312, 15.881]]}, "run_times": ["melt and quench of 2 cells with the learned potential PET-MAD, 64 runs (169 atoms): 2,009 to 7,471 s each on 4 vCPUs (AMD EPYC, Intel Xeon).", "r²SCAN relaxation, 128 runs (169 atoms): 152 to 1,384 s each on 16 vCPUs (AMD EPYC, Intel Xeon).", "HSE06 single point, 4 runs (169 atoms): 619 to 763 s each on 16 vCPUs (AMD EPYC)."]}